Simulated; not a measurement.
{"formula": "Cs2KGeBr5", "space_group": "Cmc2_1", "property": "relaxed structure and formation energy", "method": {"name": "r²SCAN+rVV10", "program": "dft"}, "notes": ["A learned potential took the relaxation's first steps, and DFT finished it. No distortion of lower symmetry was looked for, except any that an order of spins or orbitals brings, so the crystal may be unstable against one.", "The hull is built from a list of measured and predicted phases of these elements, in the same method. Most of those were relaxed by a learned potential and then loosely by DFT, which in a few left the potential's cell as it was.", "A label such as Cs1 counts that element's sites, in the structure's order.", "The formation energy is relative to bcc Cs, bcc K, diamond Ge and solid Br₂.", "Our list of phases has no other structure of this formula, so none was compared.", "The gap of a halide in r²SCAN+rVV10 is typically 25 to 35% too narrow, by our tests."], "structure": {"cell": {"a": 5.444, "b": 18.843, "c": 12.884}, "sites": [["Cs", "4a", 0, 0.1082, 0], ["Cs", "4a", 0, 0.1372, 0.3699], ["K", "4a", 0, 0.2106, 0.6751], ["Ge", "4a", 0, 0.4634, 0.244], ["Br", "4a", 0, 0.0362, 0.7151], ["Br", "4a", 0, 0.2941, 0.0273], ["Br", "4a", 0, 0.3304, 0.3235], ["Br", "4a", 0, 0.3808, 0.6828], ["Br", "4a", 0, 0.4892, 0.9251]], "relaxed_in": "r²SCAN+rVV10", "before_relaxation": {"source": "a calculated one from the Alexandria database", "space_group": "Cmc2_1", "cell": {"a": 5.43, "b": 19.367, "c": 14.208}, "sites": [["Cs", "4a", 0, 0.1095, 0], ["Cs", "4a", 0, 0.1456, 0.3601], ["K", "4a", 0, 0.2039, 0.6614], ["Ge", "4a", 0, 0.4709, 0.2472], ["Br", "4a", 0, 0.0309, 0.7111], ["Br", "4a", 0, 0.2925, 0.021], ["Br", "4a", 0, 0.3374, 0.3078], ["Br", "4a", 0, 0.3757, 0.682], ["Br", "4a", 0, 0.4862, 0.9156]]}}, "values": {"formation_energy_eV_per_atom": -1.545, "energy_above_hull_meV_per_atom": 41, "cohesive_energy_eV_per_atom": 3.09, "band_gap_eV": 2.21, "gap_is_direct": true, "least_direct_gap_eV": 2.21, "density_g_per_cm3": 3.9, "volume_Å3_per_atom": 36.71, "magnetic_order": "none", "dimensions_of_bonding": 3, "is_polar": true, "nearest_neighbours_Å": {"Ge–Br": 2.5, "K–Br": 3.21, "Cs–Br": 3.52}, "neighbours": {"Cs1": "9 Br at 3.52 to 3.91 Å", "Cs2": "8 Br at 3.63 to 3.83 Å", "K": "6 Br at 3.21 to 3.41 Å", "Ge": "5 Br at 2.50 to 3.04 Å", "Br1": "2 Ge at 2.75 Å (164° apart), 1 K at 3.33 Å and 3 Cs (1 at 3.83, 1 at 3.88 and 1 at 3.91 Å)", "Br2": "2 K at 3.32 Å and 3 Cs (1 at 3.52 and 2 at 3.63 Å)", "Br3": "1 Ge at 2.71 Å, 2 K at 3.41 Å and 3 Cs (1 at 3.69 and 2 at 3.73 Å)", "Br4": "1 Ge at 3.04 Å, 1 K at 3.21 Å and 4 Cs (2 at 3.61 and 2 at 3.65 Å)", "Br5": "1 Ge at 2.50 Å and 4 Cs (2 at 3.66 and 2 at 3.69 Å)"}, "lowest_mixture_of_other_formulas": [{"formula": "CsGeBr3", "space_group": "R3m", "share_of_atoms": 0.556, "formation_energy_eV_per_atom": -1.239, "structure_is_from": "the Materials Project"}, {"formula": "CsBr", "space_group": "Pm-3m", "share_of_atoms": 0.222, "formation_energy_eV_per_atom": -2.06, "structure_is_from": "the Materials Project"}, {"formula": "KBr", "space_group": "Fm-3m", "share_of_atoms": 0.222, "formation_energy_eV_per_atom": -1.979, "structure_is_from": "the Materials Project"}], "energy_above_that_mixture_meV_per_atom": 41}, "notes_on_the_results": {"notes": ["Through its 5 Br, Ge shares corners with 2 Ge (Ge–Br–Ge 164°). That count leaves out Cs and K.", "No moments survive from a start with parallel spins.", "The band gap is direct, at the zone-boundary point k = (0.5, 0.5, 0). Here k is in the reciprocal axes of the conventional cell."], "on_the_method": {"known_error": "On compounds with a large volume per atom in our tests, it missed measured formation enthalpies by 0.06 eV per atom and volumes by 1.7% on average. Its competing phases and elements may have used any of our builds. Put on one zero, their energies agreed within 0.13 meV per atom in nine of ten, but about one magnetic run in fifty ended in another state."}}, "run_times": {"relaxation_and_ground_state": ["The learned potential PET-MAD, first guess at the structure, which DFT may not use (18 atoms): 12 s on 4 vCPUs (Intel Xeon).", "r²SCAN+rVV10 single point (18 atoms, 20 k-points, spin-polarised): 27 s on 16 vCPUs (Intel Xeon).", "r²SCAN+rVV10 relaxation, 2 runs (18 atoms): 24 s (81 k-points, 4 steps) and 29 s (20 k-points, 9 steps) on 16 vCPUs (Intel Xeon).", "r²SCAN+rVV10 single point with band energies, 2 runs (18 atoms, 20 k-points): 14 s (bands at 12 k-points) and 27 s (bands at 29 k-points) on 16 vCPUs (Intel Xeon).", "Together these used 33 vCPU-minutes."]}}